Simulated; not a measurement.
{"formula": "Mg5ZnGa", "space_group": "P4/mmm", "property": "electric field gradients and quadrupole couplings", "method": {"name": "r²SCAN", "program": "dft", "known_error": "In our tests on 74 crystals, 83 quadrupole couplings of various elements lay typically 10% from the measured ones, and within 25% four times in five, though small ones can be far off."}, "notes": ["The gradients are for atoms at rest. Vzz is the tensor's principal value of largest size. A coupling is the size of eQVzz/h, for the isotope's tabulated quadrupole moment Q (Stone, IAEA, INDC(NDS)-0833, 2021). A site's number counts its element's sites in the structure's order."], "caution": "Some of these results are doubtful; see the notes after them.", "structure": {"cell": {"a": 4.466, "c": 7.365}, "sites": [["Mg", "1a", 0, 0, 0], ["Mg", "4i", 0, 0.5, 0.2836], ["Zn", "1d", 0.5, 0.5, 0.5], ["Ga", "1c", 0.5, 0.5, 0]], "relaxed_in": "r²SCAN", "starting_structure": "a calculated one from the Alexandria database"}, "values": {"sites": {"Mg1": {"Vzz_1e21_V_per_m2": -1.0, "asymmetry": 0.0, "isotope": "25Mg", "quadrupole_coupling_size_MHz": 4.81, "highest_NQR_line_MHz": 1.44}, "Mg2": {"Vzz_1e21_V_per_m2": -0.7, "asymmetry": 0.56, "isotope": "25Mg", "quadrupole_coupling_size_MHz": 3.38, "highest_NQR_line_MHz": 0.961}, "Zn": {"Vzz_1e21_V_per_m2": 2.3, "asymmetry": 0.0, "isotope": "67Zn", "quadrupole_coupling_size_MHz": 6.79, "highest_NQR_line_MHz": 2.04}, "Ga": {"Vzz_1e21_V_per_m2": 3.43, "asymmetry": 0.0, "Vzz_axis": "along c", "isotope": "69Ga", "quadrupole_coupling_size_MHz": 14.2, "highest_NQR_line_MHz": 7.09}}}, "ground_state": {"method": "r²SCAN", "program": "dft", "energy_above_hull_meV_per_atom": 101, "magnetic_order": "none"}, "notes_on_the_results": {"notes": ["By Löwdin's projections, Ga's p orbital along the axis of Vzz holds 1.14 electrons, and the two across it 1.22 each on average. These counts move charge from anions to cations, so they compare only between sites with like neighbours, and to about 0.03 electron. In our tests an imbalance of under 0.2 electron followed the gradient poorly.", "At Mg1, Mg2 and Zn, a coarser mesh of k-points may change the gradient by up to a quarter, or by 0.04 × 10²¹ V/m² where it is small."]}, "run_times": {"this_property": ["r²SCAN single point with electric field gradients (7 atoms, 2,592 k-points): 22 s on 16 vCPUs (Intel Xeon).", "r²SCAN single point with electric field gradients (7 atoms, 1,176 k-points): 23 s on 4 vCPUs (Intel Xeon).", "r²SCAN single point (7 atoms, 576 k-points): 21 s on 4 vCPUs (Intel Xeon).", "Together these used 8.8 vCPU-minutes."]}}